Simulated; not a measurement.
{"formula": "CrMnGaN", "space_group": "P-3m1", "property": "orbital make-up of the electronic states", "method": {"name": "r²SCAN, with Löwdin's projections of the states", "program": "our DFT code", "known_error": "In our tests on 61 crystals, our DFT code and VASP agreed within 0.05 eV on a centre and 1 point on a share nine times in ten, but another choice of orbitals often changes a share by 10 to 60% of itself, and typically moves a centre by 0.1 eV, or by 0.3 for an early metal's d and 0.7 for a metal's p."}, "notes": ["Our DFT code projects the states on free atoms' orbitals, made orthogonal by Löwdin's method, and our own script averages over energy, so counts and shares are approximate.", "A shell's centre is the mean energy of the middle 80% of its filled states, over all its element's atoms, and its marks are the means around their 10% and 90% points. Its count includes its share of the bonds, so a formally empty shell has one too.", "What a shell has below the lowest energy that is counted, as in the 2s bands of N, O and F, is left out, so its count can be short.", "Energies are from the Fermi level, and states are counted down to −12 eV, or −17 for Ga 4s. A shell may have gaps between its marks, so its centre is a mean and needn't be a level. Weight in a distant band can pull a mark far out, and the centre too.", "Densities of states are of both spins, and are converged to about 5%, except beside narrow peaks and in dips. Those at the Fermi level are averaged over about 0.1 eV, so beside a steep edge they take in its tail.", "The rest of the states lies in shells that aren't named, such as most elements' outer s, or in no orbital, as between the atoms. Most metals' empty p shells aren't projected on, so their neighbours' counts and shares take in part of that weight.", "The remaining notes are on the crystal's structure and ground state.", "r²SCAN can give a metal moments that are too large, or that the real one lacks, and can choose the wrong order."], "caution": "The crystal's structure or ground state is in some doubt; see the notes after the results.", "structure": {"cell": {"a": 2.898, "c": 12.883}, "sites": [["Cr", "2d", "1/3", "2/3", 0.0897], ["Mn", "2d", "1/3", "2/3", 0.4109], ["Ga", "2d", "1/3", "2/3", 0.7494], ["N", "1a", 0, 0, 0], ["N", "1b", 0, 0, 0.5]], "relaxed_in": "r²SCAN", "starting_structure": "a calculated one from the Open Quantum Materials Database"}, "values": {"filled_shells": {"Cr 3d": {"electrons_per_atom": 4.8, "centre_eV": -2.75, "lower_mark_eV": -6.2, "upper_mark_eV": -0.7}, "Mn 3d": {"electrons_per_atom": 5.5, "centre_eV": -3.28, "lower_mark_eV": -6.3, "upper_mark_eV": -1.0}, "Ga 4s": {"electrons_per_atom": 1.1, "centre_eV": -7.07, "lower_mark_eV": -10.4, "upper_mark_eV": -3.0}, "Ga 4p": {"electrons_per_atom": 2.3, "centre_eV": -4.03, "lower_mark_eV": -8.6, "upper_mark_eV": -1.2}, "N 2p": {"electrons_per_atom": 4.2, "centre_eV": -5.86, "lower_mark_eV": -7.6, "upper_mark_eV": -2.4}}, "states_at_the_fermi_level_per_eV_per_atom": 0.46, "mean_states_per_eV_per_atom_in_ranges_from_the_fermi_level": {"−1.5 to 0 eV": 0.46, "−0.3 to 0 eV": 0.5, "0 to 0.3 eV": 0.52, "0 to 1.5 eV": 0.53}, "shares_at_the_fermi_level_percent": {"Cr 3d": 54, "Mn 3d": 24, "Ga 4p": 9, "N 2p": 7, "Ga 4s": 2, "the rest": 3}, "states_at_the_fermi_level_per_eV_per_atom_of_its_element": {"Cr 3d": 1.0, "Mn 3d": 0.44, "Ga 4s": 0.041, "Ga 4p": 0.16, "N 2p": 0.13}}, "ground_state": {"method": "r²SCAN", "program": "our DFT code", "energy_above_hull_meV_per_atom": 121, "magnetic_order": "antiferromagnetic"}, "notes_on_the_results": {"notes": ["Within 1.5 eV of the Fermi level the density of states, per eV and atom and averaged over about 0.1 eV, is highest (0.79) at the upper end of that range. Within 1.5 eV of the Fermi level it is lowest (0.26) at −0.80 eV.", "The remaining notes are on the crystal's structure and ground state.", "In its magnetic order, a distortion strains the crystal by up to 2.6% and shifts atoms by up to 0.04 Å, which is averaged out in the structure that is given."]}, "run_times": {"this_property": ["Our DFT code, r²SCAN single point with density of states (16 atoms, 1,152 k-points, 6,776-point k-mesh for the density of states, spin-polarised): 4.0 min on 16 vCPUs (AMD EPYC)."]}}